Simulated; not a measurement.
{"formula": "AgBiO2", "space_group": "P2_1/m", "property": "refractive index and optical absorption", "method": {"name": "r²SCAN+rVV10 by independent particles, moved to HSE06's gap, without excitons, local fields, phonons or spin–orbit coupling", "program": "dft", "known_error": "In our tests on 54 crystals with direct gaps over 1.2 eV, it missed the refractive index measured below the gap by 3% on average, while Abbe numbers were about a quarter too high, and absorption near the edge was often only half the measured."}, "notes": ["Local fields would lower the index and the absorption most for light polarised perpendicular to its layers. In our tests on four layered semiconductors, that index less the one within the layers was 0.2 to 0.6 too high, so a large birefringence may be half the real one, and a small one many times too small or of the wrong sign. If p, d or f levels of Bi form a band edge, spin–orbit coupling mixes them, which can brighten a weak or forbidden transition, though not one that parity forbids, and can shrink the spread between polarisations.", "The onsets share the error of HSE06's gap. In our tests on 56 compounds of Tl, Pb or Bi, HSE06 without spin–orbit coupling missed the measured gap by 0.5 eV on average, and was usually too wide.", "Coordinates of k are in the reciprocal axes of the conventional cell.", "The remaining notes are on the crystal's structure and ground state.", "r²SCAN+rVV10 puts Cu's and Ag's filled d levels too high, so such a compound's gap is typically 0.8 to 1.5 eV too narrow, and can close.", "With spin–orbit coupling a gap in r²SCAN+rVV10 is usually too narrow, so it needn't be nearer the real one than the gap without."], "caution": "Some of these results are doubtful; see the notes after them.", "structure": {"cell": {"a": 5.816, "b": 3.49, "c": 6.735, "beta": 101.22}, "sites": [["Ag", "2e", 0.1952, 0.25, 0.092], ["Bi", "2e", 0.7326, 0.25, 0.3838], ["O", "2e", 0.0933, 0.25, 0.3735], ["O", "2e", 0.3113, 0.25, 0.8201]], "relaxed_in": "r²SCAN+rVV10", "starting_structure": "a calculated one from the Alexandria database"}, "values": {"refractive_index_at_long_wavelengths": 2.42, "electronic_permittivity": 5.88, "refractive_index_at_589_nm": 2.56, "refractive_index_at_589_nm_by_polarisation": {"at 11° from c": 2.48, "at 22° from a": 2.56, "along b": 2.65}, "birefringence_at_long_wavelengths": 0.136, "birefringence_at_589_nm": 0.168, "abbe_number": 13, "onset_of_direct_absorption_at_1_per_μm_eV": 3.26, "onset_above_band_gap_eV": 0.68, "onset_of_direct_absorption_at_10_per_μm_eV": 3.74, "direct_absorption_at_589_nm_per_μm": 0, "efficiency_of_an_ideal_solar_cell_0.5_μm_thick_by_direct_absorption_percent": 3.3}, "ground_state": {"method": "r²SCAN+rVV10", "program": "dft", "energy_above_hull_meV_per_atom": 48, "magnetic_order": "none"}, "notes_on_the_results": {"notes": ["Every transition is moved up by 0.83 eV, which makes the least direct gap 2.79 eV, as in HSE06. The band gap in HSE06 is 2.58 eV, and without phonons nothing is absorbed between the two.", "The transition across r²SCAN+rVV10's least direct gap, at a point near k = (0.4, 0, 0.1), is weak: its Kane energy 2|p|²/m is 0.11 eV, as a mean over polarisations. The first transition at that point whose mean Kane energy is 1 eV or more lies 2.66 eV higher.", "Direct absorption that is under 1 per μm, but can still matter in a thick piece, begins at the least direct gap of 2.79 eV.", "Some polarisation reaches 1 per μm at 3.06 eV, and at 3.58 eV all of them do, a spread of 0.52 eV. The first polarisation lies at 28° from c and the last along b, 90° apart.", "Up to 10 eV, the mean ε₂, smoothed by 0.1 eV, has peaks of 8.5 at 4.6 eV and 8.3 at 5.9 eV.", "Sunlight (AM1.5G) offers 5.3 mA/cm² above the band gap of 2.58 eV, of which a film 500 nm thick on a mirror, with no reflection at its front, absorbs 1.6 by direct transitions. With only the radiative loss of a perfect absorber with that gap, a film's efficiency would be 3.3%.", "Spin–orbit coupling, which is left out, narrows the least direct gap by 0.17 eV, and may move the onsets by as much. The Abbe number would be lower, with the edge so near to blue light.", "The remaining notes are on the crystal's structure and ground state.", "Another structure of this formula, one from the Materials Project in space group P2_1/m too but with its atoms arranged differently, lies 22 meV per atom below the crystal."]}, "run_times": {"this_property": ["HSE06 single point with band energies (8 atoms, 72 k-points, bands at 8 k-points): 18 s on 16 vCPUs (AMD EPYC).", "r²SCAN+rVV10 single point with independent-particle optics, 2 runs (8 atoms, 120 k-points): 17 s (1 k-point for the optics, 13 empty bands) and 3.6 min (28 empty bands, k·p interpolation between the k-points) on 4 vCPUs (AMD EPYC).", "Together these used 21 vCPU-minutes."]}}